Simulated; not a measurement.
{"material": "amorphous SiO₂/largely crystalline HfO₂ with an oxide layer of 75% Ga and 25% Be", "family": "dipole layers between amorphous silica and largely crystalline hafnia", "design": {"dopant": "Be", "codopant": "Ga", "share": 75}, "added_cations_1e14_per_cm2": {"Be": 1.81, "Ga": 5.44}, "method": "Learned potentials made this structure. NEP89 quenched the two films, and PET-MAD relaxed them, and then, with every mass set to 25 u, melted the middle of the stack at 5000 K, held it at 3200 K for 4.5 ps, cooled it to 1400 K in 9 ps and then to 100 K, and relaxed it. r²SCAN at 500 eV (PAW, Γ point, dipole correction) then relaxed it for up to 12 steps, towards 0.12 eV/Å. Atoms tagged 0 stayed where the potentials put them, and those tagged 2 moved as one body. The undoped stacks' and crystalline oxides' values were calculated beforehand in the DFT code, with the same PAW files. A threshold shift is the vacuum step of a blank, which is the same stack with a layer of HfO₂, less this stack's.", "check_against_measurements": "This method missed its check: for six elements, differences between mean shifts were 0.32 V off, where 0.25 was allowed and predicting no change gives 0.44. That supports a large change's direction, and not its size. The other quantities are unchecked. No measured shift was compared for Be. No measured shift was compared for Ga.", "limits": "There is no silicon channel, gate metal or fixed charge, and the layer was put at the interface by hand. The potentials have no explicit long-range electrostatics. PET-MAD's energies favour large dipoles more than r²SCAN's do, so it probably exaggerates differences between layers. The slab's free faces can set its gap. The melt's height is fixed by an assumed volume for each oxide, which the added thickness mostly repeats.", "note": "This is one small glass. Its step scatters from glass to glass by 0.6 to 1.2 V, depending on the layer, so only the mean of many is a prediction. A state's shares are as the DFT code divides it among the atoms, and another division would give other shares.", "zero_of_the_shifts": "The blank only adds HfO₂ to HfO₂, which should shift nothing, yet its vacuum step lies 0.26 ± 0.05 V from that of the stack with no layer, for an unknown cause. So the zero of these shifts is unsure by about that much, and those from the blank were mostly more negative than the measured ones.", "threshold_shift_of_all_cells_V": {"mean": 0.163, "standard_error": 0.08, "cells": 128, "mean_from_the_stack_with_no_layer": 0.428}, "r2SCAN": {"vacuum_step_hafnia_less_silica_eV": -1.592, "slab_gap_eV": 3.11, "highest_filled_state_shares": {"O": 0.94, "Si": 0.0, "Hf": 0.06, "Ga": 0.0, "Be": 0.0}, "lowest_empty_state_shares": {"O": 0.55, "Si": 0.05, "Hf": 0.04, "Ga": 0.35, "Be": 0.01}, "threshold_shift_V": 0.022, "largest_force_left_eV_per_angstrom": 0.094, "dopants": {"Be": {"effective_coordination_number": 2.8, "oxygen_bond_angstrom": 1.528, "share_of_its_oxygens_on_Si": 1.0, "share_of_its_oxygens_on_Hf": 0.0}, "Ga": {"effective_coordination_number": 3.61, "oxygen_bond_angstrom": 1.847, "share_of_its_oxygens_on_Si": 0.75, "share_of_its_oxygens_on_Hf": 0.35}}, "Si_O_Si_bridges": 39, "oxygens_on_one_Si": 19, "O_O_bonds": 0}, "structure_from_the_learned_potentials": {"cell_angstrom": [10.5, 10.5, 28.0], "elements": "O Si Si O O Si Si O O Si O O O O O O Si Si O O O O O Si O O O O O Si O O Si Si Si O O O O O Si O Si O O Si O Si O O O O O O Si Si Si O Si O Si O O O O O Si Si Si O O O O O O O Hf O O Hf Hf O Hf O Hf O O Hf O O O Hf O O Hf O Hf O O Hf O O O O Hf O O O Hf Hf O O O Hf O Hf O Hf O O O Hf O Hf O Hf O O O Hf O O Hf O O Hf O Hf O O O Hf O O O O O O Ga Ga Be Ga Ga O O O Be O Ga O O Ga O", "tags": "0111011010010010000011001111000001011000110100110100011000110100110110001221211212112121121222211112112222122112222121112112211212111221221121221111111111111111111", "positions_angstrom": [[3.617, 1.126, 7.295], [4.506, 6.295, 14.333], [1.26, 2.58, 13.696], [10.329, 1.341, 10.094], [2.63, 7.328, 5.468], [7.486, 3.881, 11.076], [3.1, 1.857, 11.468], [6.095, 4.151, 5.705], [6.576, 4.066, 12.42], [1.507, 3.139, 6.091], [9.418, 0.23, 5.922], [1.69, 8.246, 9.785], [2.141, 4.634, 5.852], [0.182, 6.115, 5.914], [6.489, 3.094, 10.02], [10.441, 2.784, 5.758], [6.279, 2.517, 5.895], [1.749, 6.162, 6.244], [7.219, 9.412, 6.773], [8.988, 1.961, 7.845], [3.377, 0.485, 12.425], [3.399, 6.261, 15.484], [2.459, 2.173, 5.194], [8.832, 9.543, 6.874], [4.489, 4.746, 13.724], [4.262, 8.848, 10.662], [8.23, 7.885, 10.312], [1.754, 8.166, 12.376], [9.32, 8.074, 6.478], [2.61, 7.685, 8.564], [4.846, 8.746, 6.235], [6.202, 2.205, 7.494], [6.778, 5.261, 6.695], [9.912, 7.984, 15.304], [9.443, 6.507, 6.85], [0.495, 3.89, 14.13], [8.731, 3.053, 11.587], [1.699, 2.822, 7.686], [9.465, 6.393, 8.481], [7.808, 2.2, 5.443], [8.475, 9.454, 11.355], [5.798, 6.719, 10.88], [3.26, 8.761, 6.011], [10.446, 6.668, 10.935], [5.09, 1.649, 5.178], [9.194, 1.832, 6.22], [2.935, 1.666, 9.864], [0.771, 8.076, 11.116], [9.324, 9.931, 8.373], [8.136, 5.315, 10.575], [3.969, 6.852, 8.877], [2.619, 8.9, 7.489], [6.53, 4.688, 8.195], [10.108, 9.224, 11.373], [5.19, 3.49, 12.982], [3.077, 2.262, 8.322], [6.088, 8.315, 7.141], [6.265, 6.781, 6.651], [9.107, 6.502, 10.035], [1.824, 2.621, 12.153], [3.602, 1.123, 5.664], [4.309, 2.898, 11.762], [8.343, 5.433, 6.351], [1.749, 6.509, 7.852], [0.182, 1.335, 13.431], [8.056, 0.173, 10.29], [5.746, 3.326, 8.572], [9.151, 0.839, 9.123], [5.011, 7.655, 9.863], [5.972, 8.356, 8.774], [3.092, 10.142, 5.161], [4.138, 3.494, 8.422], [8.076, 2.245, 14.974], [0.315, 7.972, 20.815], [0.364, 9.723, 22.77], [6.772, 9.718, 19.193], [1.73, 9.721, 21.295], [4.434, 7.624, 13.378], [7.369, 8.523, 12.332], [6.979, 2.715, 21.314], [0.313, 7.991, 18.631], [5.568, 0.97, 20.825], [8.082, 2.669, 16.9], [3.831, 1.383, 17.716], [9.57, 4.466, 22.406], [2.028, 7.989, 17.356], [8.423, 9.719, 22.836], [10.465, 4.694, 18.699], [5.314, 6.305, 17.19], [8.09, 4.464, 21.027], [6.304, 2.719, 19.181], [6.979, 6.216, 21.313], [3.166, 9.72, 22.83], [8.424, 6.219, 22.835], [1.73, 2.72, 21.293], [7.147, 7.992, 17.274], [5.602, 7.777, 18.708], [3.498, 10.139, 15.396], [9.477, 9.688, 19.042], [6.982, 9.717, 21.309], [1.519, 9.841, 19.103], [4.433, 9.428, 18.268], [5.609, 2.715, 22.786], [5.563, 4.464, 20.827], [1.729, 6.222, 21.295], [2.845, 7.972, 21.011], [1.478, 6.159, 19.122], [8.093, 7.967, 21.022], [9.569, 7.968, 22.405], [5.494, 4.64, 18.706], [8.978, 4.682, 16.318], [5.564, 7.96, 20.827], [8.423, 2.714, 22.839], [9.571, 0.968, 22.404], [5.61, 6.213, 22.786], [2.779, 9.908, 17.234], [0.313, 4.47, 20.814], [5.498, 0.866, 18.701], [9.527, 6.377, 18.465], [6.708, 9.868, 14.837], [0.366, 2.721, 22.771], [2.401, 2.712, 17.245], [6.131, 6.565, 14.744], [4.312, 4.469, 22.408], [5.608, 9.717, 22.776], [3.012, 6.122, 17.46], [6.686, 4.204, 17.077], [2.847, 0.969, 21.009], [3.737, 4.139, 17.757], [4.312, 7.968, 22.408], [6.825, 6.13, 19.24], [0.417, 6.748, 15.186], [0.079, 0.973, 18.663], [2.843, 4.473, 21.012], [0.365, 6.219, 22.772], [8.129, 9.772, 17.57], [0.318, 0.975, 20.814], [4.313, 0.968, 22.406], [9.266, 0.891, 17.104], [1.491, 2.708, 19.049], [8.096, 0.967, 21.019], [7.289, 6.117, 16.468], [3.166, 2.72, 22.822], [3.166, 6.222, 22.827], [1.367, 0.95, 17.063], [8.599, 0.226, 12.717], [8.404, 7.351, 14.997], [4.106, 6.393, 19.163], [3.762, 0.965, 14.246], [9.695, 1.602, 11.776], [9.905, 10.496, 13.695], [6.935, 8.215, 14.144], [0.086, 5.008, 15.467], [9.425, 2.94, 18.522], [1.242, 4.562, 16.978], [6.799, 0.953, 17.22], [7.045, 7.418, 11.246], [10.17, 9.251, 14.393], [3.46, 8.672, 12.253], [2.473, 2.275, 14.786], [5.387, 2.042, 13.923], [7.116, 0.991, 14.19], [9.813, 8.564, 16.845]]}, "structure_after_r2SCAN": {"cell_angstrom": [10.5, 10.5, 28.0], "elements": "O Si Si O O Si Si O O Si O O O O O O Si Si O O O O O Si O O O O O Si O O Si Si Si O O O O O Si O Si O O Si O Si O O O O O O Si Si Si O Si O Si O O O O O Si Si Si O O O O O O O Hf O O Hf Hf O Hf O Hf O O Hf O O O Hf O O Hf O Hf O O Hf O O O O Hf O O O Hf Hf O O O Hf O Hf O Hf O O O Hf O Hf O Hf O O O Hf O O Hf O O Hf O Hf O O O Hf O O O O O O Ga Ga Be Ga Ga O O O Be O Ga O O Ga O", "tags": "0111011010010010000011001111000001011000110100110100011000110100110110001221211212112121121222211112112222122112222121112112211212111221221121221111111111111111111", "positions_angstrom": [[3.617, 1.126, 7.295], [4.541, 6.484, 14.154], [1.247, 2.739, 13.488], [10.347, 1.357, 10.038], [2.63, 7.328, 5.468], [7.5, 3.985, 11.009], [3.129, 1.938, 11.375], [6.095, 4.151, 5.705], [6.615, 4.142, 12.36], [1.507, 3.139, 6.091], [9.418, 0.23, 5.922], [1.654, 8.266, 9.745], [2.141, 4.634, 5.852], [0.182, 6.115, 5.914], [6.509, 3.117, 10.01], [10.441, 2.784, 5.758], [6.279, 2.517, 5.895], [1.749, 6.162, 6.244], [7.219, 9.412, 6.773], [8.988, 1.961, 7.845], [3.403, 0.581, 12.332], [3.29, 6.468, 15.151], [2.459, 2.173, 5.194], [8.832, 9.543, 6.874], [4.491, 4.93, 13.538], [4.208, 8.933, 10.573], [8.225, 7.985, 10.272], [1.77, 8.326, 12.328], [9.32, 8.074, 6.478], [2.61, 7.685, 8.564], [4.846, 8.746, 6.235], [6.202, 2.205, 7.494], [6.778, 5.261, 6.695], [9.883, 8.145, 15.023], [9.443, 6.507, 6.85], [0.46, 4.059, 13.828], [8.817, 3.231, 11.442], [1.699, 2.822, 7.686], [9.465, 6.393, 8.481], [7.808, 2.2, 5.443], [8.459, 9.55, 11.265], [5.775, 6.818, 10.91], [3.26, 8.761, 6.011], [10.409, 6.775, 10.969], [5.09, 1.649, 5.178], [9.194, 1.832, 6.22], [2.958, 1.624, 9.814], [0.761, 8.179, 11.095], [9.324, 9.931, 8.373], [8.08, 5.452, 10.548], [3.969, 6.852, 8.877], [2.619, 8.9, 7.489], [6.53, 4.688, 8.195], [10.094, 9.342, 11.294], [5.192, 3.632, 12.872], [3.077, 2.262, 8.322], [6.088, 8.315, 7.141], [6.265, 6.781, 6.651], [9.103, 6.591, 10.024], [1.832, 2.719, 11.969], [3.602, 1.123, 5.664], [4.31, 3.009, 11.661], [8.343, 5.433, 6.351], [1.749, 6.509, 7.852], [0.195, 1.476, 13.3], [8.014, 0.27, 10.216], [5.746, 3.326, 8.572], [9.154, 0.856, 9.088], [4.976, 7.705, 9.858], [5.972, 8.356, 8.774], [3.092, 10.142, 5.161], [4.138, 3.494, 8.422], [8.013, 2.576, 14.666], [0.152, 8.26, 20.414], [0.201, 10.011, 22.369], [6.631, 10.022, 18.789], [1.567, 10.009, 20.894], [4.536, 7.906, 13.292], [7.32, 8.708, 12.238], [6.816, 3.002, 20.913], [0.143, 8.281, 18.252], [5.404, 1.257, 20.424], [7.937, 2.935, 16.605], [3.695, 1.638, 17.354], [9.407, 4.753, 22.005], [1.894, 8.258, 17.016], [8.259, 10.007, 22.434], [10.28, 4.944, 18.259], [5.155, 6.577, 16.882], [7.927, 4.752, 20.626], [6.202, 2.996, 18.778], [6.815, 6.503, 20.912], [3.002, 10.007, 22.429], [8.261, 6.506, 22.434], [1.566, 3.008, 20.892], [6.938, 8.303, 16.902], [5.403, 8.069, 18.33], [3.471, 10.274, 15.142], [9.307, 9.967, 18.637], [6.819, 10.004, 20.908], [1.344, 10.099, 18.734], [4.256, 9.73, 17.998], [5.445, 3.002, 22.385], [5.4, 4.752, 20.426], [1.565, 6.509, 20.894], [2.682, 8.26, 20.61], [1.238, 6.432, 18.723], [7.93, 8.254, 20.621], [9.406, 8.255, 22.004], [5.322, 4.918, 18.326], [8.993, 4.828, 16.126], [5.401, 8.248, 20.426], [8.26, 3.002, 22.438], [9.408, 1.256, 22.003], [5.446, 6.501, 22.385], [2.625, 10.163, 16.936], [0.15, 4.758, 20.413], [5.362, 1.144, 18.325], [9.279, 6.642, 17.953], [6.97, 10.036, 14.786], [0.203, 3.008, 22.37], [2.281, 2.962, 16.899], [6.148, 6.688, 14.59], [4.149, 4.756, 22.006], [5.445, 10.005, 22.375], [2.854, 6.374, 17.094], [6.582, 4.508, 16.743], [2.684, 1.257, 20.608], [3.599, 4.395, 17.411], [4.149, 8.256, 22.006], [6.708, 6.419, 18.812], [0.402, 6.918, 14.982], [-0.097, 1.237, 18.283], [2.68, 4.761, 20.61], [0.202, 6.506, 22.371], [7.941, 10.057, 17.121], [0.155, 1.262, 20.412], [4.15, 1.255, 22.005], [9.119, 1.172, 16.707], [1.337, 2.976, 18.68], [7.932, 1.255, 20.618], [7.361, 6.374, 16.419], [3.003, 3.008, 22.421], [3.003, 6.51, 22.426], [1.222, 1.2, 16.703], [8.582, 0.401, 12.615], [8.4, 7.465, 14.773], [3.922, 6.665, 18.824], [3.78, 1.172, 14.119], [9.687, 1.742, 11.667], [9.925, 10.639, 13.513], [6.862, 8.355, 14.041], [0.01, 5.186, 15.126], [9.272, 3.157, 18.236], [1.146, 4.781, 16.63], [6.625, 1.249, 16.812], [7.031, 7.535, 11.207], [10.234, 9.353, 14.083], [3.451, 8.926, 12.204], [2.468, 2.492, 14.579], [5.376, 2.194, 13.817], [7.196, 1.162, 14.015], [9.699, 8.846, 16.498]]}, "run_times": ["melt and quench of 2 cells with the learned potential PET-MAD, 64 runs (163 atoms): 2,956 to 6,486 s each on 4 vCPUs (AMD EPYC).", "r²SCAN relaxation, 128 runs (163 atoms): 114 to 1,093 s each on 16 vCPUs (AMD EPYC, Intel Xeon).", "HSE06 single point, 4 runs (163 atoms): 380 to 1,127 s each on 16 vCPUs (AMD EPYC, Intel Xeon)."]}